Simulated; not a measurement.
{"formula": "VMoO5", "space_group": "P4/n", "property": "the band gap in LAK, TASK, mTASK or HLE17, semilocal stand-ins for a hybrid", "method": {"name": "a meta-GGA made for gaps, starting from the crystal as relaxed in r²SCAN+U+rVV10 (U = 1 eV on V and 2.7 eV on Mo)", "program": "VASP 6.6.1", "settings": {"functional": "HLE17"}, "run_in": "HLE17", "in_general": "Each meta-GGA is self-consistent on the ground state's structure and magnetic order, without spin–orbit coupling. Against measured gaps, our mean signed errors for s–p semiconductors and for insulators over 4.5 eV were: TASK +0.1 and −0.5 eV, mTASK +0.4 and +0.5, LAK −0.2 and −2.4, HLE17 −0.3 and −1.7, and r²SCAN −0.6 and −2.5. All were low for oxides with empty d shells, and TASK averaged −0.7 in oxides and fluorides. VASP gives the levels, and our own scripts find the band edges. Any check in GPAW calls Libxc through a wrapper of our own for LAK and HLE17, and makes some of its PAW files afresh.", "caveats": ["HLE17's authors scaled its exchange and correlation empirically, partly to match semiconductors' measured band gaps, and this crystal may have been among those used."]}, "structure": {"origin_choice": 2, "cell": {"a": 6.552, "c": 4.127}, "sites": [["V", "2c", 0.25, 0.25, 0.3434], ["Mo", "2a", 0.25, 0.75, 0], ["O", "2c", 0.25, 0.25, 0.7325], ["O", "8g", 0.0367, 0.6911, 0.7563]], "relaxed_in": "r²SCAN+U+rVV10 (U = 1 eV on V and 2.7 eV on Mo)", "starting_structure": "a measured one from the Crystallography Open Database"}, "values": {"band_gap_in_HLE17_in_eV": 1.67, "excess_of_the_least_direct_gap_over_the_band_gap_in_HLE17_in_eV": 0}, "notes_on_the_results": {"notes": ["Band gap in HLE17, by VASP, on the structure and in the magnetic order that r²SCAN+U+rVV10 gave: 1.67 eV, direct, at M. It has no U, but was started by a run in r²SCAN with one, in the ground state's filling of the d orbitals, and kept that filling.", "Band gap in r²SCAN+U+rVV10 itself, by our DFT code in the ground state: 1.81 eV, direct, at M.", "Moments within atomic spheres in HLE17: V 0.78 μB (r²SCAN+U+rVV10 has 0.67), O 0.02 to 0.18 μB (r²SCAN+U+rVV10 has 0.03)."]}, "run_times": {"this_calculation": ["VASP, HLE17 ground state and band-edge search, including its r²SCAN+U start (14 atoms, 48 k-points, spin-polarised): 10 min on 16 vCPUs (AMD EPYC)."]}}